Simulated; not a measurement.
{"material": "amorphous SiO₂/largely crystalline HfO₂ with an oxide layer of 75% Dy and 25% Y", "family": "dipole layers between amorphous silica and largely crystalline hafnia", "design": {"dopant": "Y", "codopant": "Dy", "share": 75}, "added_cations_1e14_per_cm2": {"Dy": 5.44, "Y": 1.81}, "method": "Learned potentials made this structure. NEP89 quenched the two films, and PET-MAD relaxed them, and then, with every mass set to 25 u, melted the middle of the stack at 5000 K, held it at 3200 K for 4.5 ps, cooled it to 1400 K in 9 ps and then to 100 K, and relaxed it. r²SCAN in our DFT code at 500 eV (PAW, Γ point, dipole correction) then relaxed it for up to 12 steps, towards 0.12 eV/Å. Atoms tagged 0 stayed where the potentials put them, and those tagged 2 moved as one body. The undoped stacks' and crystalline oxides' values were calculated beforehand in our DFT code, with the same PAW files. A threshold shift is the vacuum step of a blank, which is the same stack with a layer of HfO₂, less this stack's. The learned potential is poor for open 4f shells, so it melted Y in place of Dy, and only the DFT relaxation tells the two apart. There Dy is trivalent, with its 4f electrons held in the core, so their levels are left out of the gap.", "check_against_measurements": "This method missed its check: for six elements, differences between mean shifts were 0.32 V off, where 0.25 was allowed and predicting no change gives 0.44. That supports a large change's direction, and not its size. The other quantities are unchecked. Measured with Dy alone, in other stacks: about −0.25 V from a 1 nm cap, of which an unknown share reached the interface (Van Elshocht et al., Journal of Vacuum Science and Technology B 27, 209, 2009). Measured with Y alone, in other stacks: −0.14 V for 0.1 nm of its oxide, and −0.22 V for 0.7 nm (Zheng et al., IEEE Transactions on Electron Devices, 2022).", "limits": "There is no silicon channel, gate metal or fixed charge, and the layer was put at the interface by hand. The potentials have no explicit long-range electrostatics. PET-MAD's energies favour large dipoles more than r²SCAN's do, so it probably exaggerates differences between layers. The slab's free faces can set its gap. The melt's height is fixed by an assumed volume for each oxide, which the added thickness mostly repeats.", "note": "This is one small glass. Its step scatters from glass to glass by 0.6 to 1.2 V, depending on the layer, so only the mean of many is a prediction. A state's shares are as our DFT code divides it among the atoms, and another division would give other shares.", "caution": "Some of these results are doubtful; see the notes after them.", "zero_of_the_shifts": "The blank only adds HfO₂ to HfO₂, which should shift nothing, yet its vacuum step lies 0.26 ± 0.05 V from that of the stack with no layer, for an unknown cause. So the zero of these shifts is unsure by about that much, and those from the blank were mostly more negative than the measured ones.", "threshold_shift_of_all_cells_V": {"mean": -0.321, "standard_error": 0.068, "cells": 128, "mean_from_the_stack_with_no_layer": -0.056}, "r2SCAN": {"vacuum_step_hafnia_less_silica_eV": -0.379, "slab_gap_eV": 4.198, "highest_filled_state_shares": {"Si": 0.0, "O": 0.95, "Hf": 0.05, "Dy": 0.0, "Y": 0.0}, "lowest_empty_state_shares": {"Si": 0.0, "O": 0.47, "Hf": 0.51, "Dy": 0.01, "Y": 0.0}, "threshold_shift_V": -0.583, "largest_force_left_eV_per_angstrom": 0.217, "dopants": {"Dy": {"effective_coordination_number": 5.42, "oxygen_bond_angstrom": 2.285, "share_of_its_oxygens_on_Si": 0.54, "share_of_its_oxygens_on_Hf": 0.57}, "Y": {"effective_coordination_number": 4.47, "oxygen_bond_angstrom": 2.239, "share_of_its_oxygens_on_Si": 0.36, "share_of_its_oxygens_on_Hf": 0.55}}, "Si_O_Si_bridges": 41, "oxygens_on_one_Si": 14, "O_O_bonds": 0}, "structure_from_the_learned_potentials": {"cell_angstrom": [10.5, 10.5, 29.0], "elements": "Si O Si O O Si Si O Si O O O O Si O Si O O O O Si O Si O O Si Si Si O O O O Si O O Si O O O Si O O O Si O Si O O O O O O O Si Si O O O O O O O Si Si Si O Si O O Si O O Hf Hf Hf Hf Hf O O O Hf Hf O Hf Hf O O O O O O Hf O O O O O O Hf Hf O Hf O O O O O O Hf O O O Hf O Hf O Hf Hf O O O O O Hf O Hf O O O O O Hf Hf O Hf Hf O O O O O O O O O O O O O Dy Dy Dy O O O Dy O Y O Dy O O Y Dy", "tags": "11110010100100000000010111100001010100101010001010110011000111111111001122212222211122112112121211111212111212122212112122121212122112212111212211111111111111111111", "positions_angstrom": [[7.044, 4.764, 9.009], [5.876, 2.401, 11.807], [1.118, 1.664, 11.302], [3.432, 7.523, 12.0], [0.617, 8.298, 5.692], [5.634, 7.336, 8.372], [4.955, 3.09, 10.693], [6.863, 6.361, 8.822], [2.937, 6.605, 13.294], [8.092, 10.269, 7.768], [0.619, 5.64, 5.828], [4.816, 7.802, 9.724], [3.835, 1.949, 5.202], [0.667, 4.243, 6.658], [4.625, 6.351, 7.546], [8.202, 0.136, 6.174], [4.425, 3.103, 7.443], [7.179, 9.641, 5.362], [0.771, 4.534, 8.256], [8.822, 2.155, 8.402], [4.677, 1.736, 8.281], [5.744, 4.108, 9.699], [8.435, 2.931, 7.035], [2.411, 9.06, 9.958], [1.286, 1.13, 15.191], [2.336, 4.539, 11.309], [2.46, 1.053, 14.042], [1.352, 7.004, 6.288], [7.817, 1.752, 6.051], [5.42, 7.312, 5.2], [9.778, 3.491, 6.335], [10.263, 9.635, 10.4], [3.579, 0.453, 5.844], [8.04, 3.342, 17.436], [2.006, 3.444, 6.225], [3.802, 8.623, 10.765], [9.753, 10.49, 5.693], [1.272, 7.04, 7.921], [4.761, 9.67, 11.506], [5.799, 8.831, 5.766], [3.154, 2.549, 14.226], [2.869, 7.014, 5.739], [1.954, 0.936, 12.491], [7.788, 0.97, 8.816], [6.238, 1.427, 8.605], [0.658, 9.84, 6.19], [8.217, 4.622, 10.144], [2.009, 0.063, 5.635], [10.154, 6.407, 9.892], [0.725, 9.852, 7.798], [7.961, 0.531, 10.326], [8.383, 10.116, 12.584], [3.978, 0.544, 7.422], [3.627, 3.347, 6.047], [8.964, 5.929, 10.914], [1.428, 0.984, 9.858], [5.976, 8.555, 7.359], [4.214, 4.76, 5.448], [7.401, 4.099, 7.558], [9.596, 5.133, 12.177], [1.974, 5.395, 12.653], [4.091, 2.055, 9.772], [8.91, 6.79, 17.078], [0.948, 5.926, 9.06], [9.195, 0.048, 11.295], [1.386, 3.251, 11.224], [1.093, 9.937, 9.434], [7.25, 6.794, 17.236], [4.566, 9.791, 5.284], [4.319, 6.324, 5.944], [10.011, 1.48, 11.625], [2.174, 5.57, 10.076], [6.914, 4.454, 22.268], [9.501, 2.701, 23.367], [4.25, 9.703, 23.359], [6.862, 1.879, 16.21], [9.503, 9.701, 23.364], [8.354, 0.954, 23.792], [5.504, 6.202, 21.784], [2.783, 6.203, 21.979], [1.667, 4.454, 22.27], [6.864, 6.344, 19.233], [8.887, 1.419, 15.995], [0.555, 2.705, 19.62], [9.5, 6.2, 23.366], [5.545, 4.457, 23.743], [6.037, 2.237, 18.305], [1.537, 4.444, 20.121], [0.294, 7.956, 23.733], [3.841, 3.002, 19.382], [9.147, 6.633, 18.714], [1.667, 7.954, 22.263], [1.333, 6.412, 17.849], [8.353, 4.454, 23.794], [5.131, 5.76, 18.449], [0.294, 4.449, 23.74], [7.872, 9.952, 17.748], [1.845, 9.626, 17.262], [9.628, 3.365, 16.194], [1.77, 9.656, 19.3], [7.188, 8.149, 20.058], [6.916, 7.949, 22.264], [9.587, 4.075, 19.51], [2.78, 2.706, 21.983], [9.428, 5.535, 16.218], [3.839, 10.343, 18.898], [3.264, 4.54, 16.637], [0.256, 2.696, 21.784], [4.825, 1.386, 19.707], [8.035, 6.2, 21.973], [6.972, 4.511, 20.099], [5.501, 2.712, 21.783], [6.917, 0.954, 22.265], [2.78, 9.705, 21.971], [0.491, 6.086, 19.549], [5.543, 0.955, 23.732], [3.741, 10.293, 16.628], [8.392, 9.944, 19.594], [8.354, 7.947, 23.792], [4.437, 8.362, 16.638], [8.029, 2.706, 21.978], [3.104, 7.958, 23.79], [10.267, 9.614, 18.86], [4.251, 2.705, 23.369], [1.563, 7.838, 20.13], [1.664, 0.954, 22.265], [9.267, 8.144, 16.242], [3.104, 0.952, 23.79], [0.9, 4.119, 15.286], [0.252, 9.705, 21.779], [5.544, 7.954, 23.736], [7.922, 2.858, 19.375], [2.196, 2.864, 16.143], [3.103, 4.457, 23.8], [4.252, 6.204, 23.369], [4.738, 3.904, 17.841], [5.503, 9.7, 21.776], [9.34, 1.429, 19.58], [6.658, 1.942, 14.171], [6.903, 0.941, 20.171], [0.259, 6.199, 21.786], [0.677, 2.613, 17.532], [0.294, 0.949, 23.738], [8.026, 9.701, 21.982], [7.933, 7.042, 11.387], [3.881, 4.051, 11.515], [6.659, 4.897, 12.989], [4.301, 5.998, 13.908], [5.759, 0.208, 16.218], [5.08, 3.736, 13.954], [6.2, 0.038, 12.961], [6.129, 6.957, 12.6], [5.729, 3.58, 16.035], [3.506, 10.425, 14.53], [9.043, 3.715, 14.353], [6.597, 8.684, 16.199], [1.934, 7.068, 14.485], [8.067, 3.349, 12.539], [1.625, 0.985, 20.13], [10.456, 5.584, 14.143], [6.39, 8.572, 14.018], [3.644, 1.801, 16.986], [2.94, 6.727, 16.548], [10.085, 10.156, 16.709]]}, "structure_after_r2SCAN": {"cell_angstrom": [10.5, 10.5, 29.0], "elements": "Si O Si O O Si Si O Si O O O O Si O Si O O O O Si O Si O O Si Si Si O O O O Si O O Si O O O Si O O O Si O Si O O O O O O O Si Si O O O O O O O Si Si Si O Si O O Si O O Hf Hf Hf Hf Hf O O O Hf Hf O Hf Hf O O O O O O Hf O O O O O O Hf Hf O Hf O O O O O O Hf O O O Hf O Hf O Hf Hf O O O O O Hf O Hf O O O O O Hf Hf O Hf Hf O O O O O O O O O O O O O Dy Dy Dy O O O Dy O Y O Dy O O Y Dy", "tags": "11110010100100000000010111100001010100101010001010110011000111111111001122212222211122112112121211111212111212122212112122121212122112212111212211111111111111111111", "positions_angstrom": [[7.119, 4.778, 9.016], [5.82, 2.403, 11.819], [1.19, 1.767, 11.108], [3.523, 7.703, 11.883], [0.617, 8.298, 5.692], [5.634, 7.336, 8.372], [4.986, 3.102, 10.669], [6.863, 6.361, 8.822], [3.09, 6.762, 13.145], [8.092, 10.269, 7.768], [0.619, 5.64, 5.828], [4.878, 7.84, 9.718], [3.835, 1.949, 5.202], [0.667, 4.243, 6.658], [4.625, 6.351, 7.546], [8.202, 0.136, 6.174], [4.425, 3.103, 7.443], [7.179, 9.641, 5.362], [0.771, 4.534, 8.256], [8.822, 2.155, 8.402], [4.677, 1.736, 8.281], [5.87, 4.042, 9.687], [8.435, 2.931, 7.035], [2.514, 9.228, 9.866], [1.661, 1.101, 14.781], [2.438, 4.634, 11.238], [2.791, 1.05, 13.599], [1.352, 7.004, 6.288], [7.817, 1.752, 6.051], [5.42, 7.312, 5.2], [9.778, 3.491, 6.335], [10.386, 9.732, 10.42], [3.579, 0.453, 5.844], [8.421, 3.368, 17.08], [2.006, 3.444, 6.225], [3.897, 8.8, 10.678], [9.753, 10.49, 5.693], [1.272, 7.04, 7.921], [4.898, 9.84, 11.337], [5.799, 8.831, 5.766], [3.424, 2.564, 13.728], [2.869, 7.014, 5.739], [2.119, 0.904, 12.127], [7.788, 0.97, 8.816], [6.238, 1.427, 8.605], [0.658, 9.84, 6.19], [8.34, 4.716, 10.103], [2.009, 0.063, 5.635], [10.218, 6.518, 9.808], [0.725, 9.852, 7.798], [8.029, 0.55, 10.328], [8.567, 10.208, 12.626], [3.978, 0.544, 7.422], [3.627, 3.347, 6.047], [9.041, 6.088, 10.837], [1.404, 1.136, 9.628], [5.976, 8.555, 7.359], [4.214, 4.76, 5.448], [7.401, 4.099, 7.558], [9.725, 5.416, 12.125], [2.113, 5.552, 12.542], [4.086, 2.088, 9.756], [9.318, 6.958, 16.888], [0.984, 5.933, 9.036], [9.294, 0.131, 11.301], [1.474, 3.353, 11.162], [1.148, 10.036, 9.385], [7.666, 6.888, 17.106], [4.566, 9.791, 5.284], [4.319, 6.324, 5.944], [10.103, 1.602, 11.526], [2.253, 5.632, 9.989], [7.478, 4.66, 21.782], [10.066, 2.906, 22.88], [4.815, 9.909, 22.873], [7.394, 1.91, 15.834], [10.068, 9.906, 22.878], [8.919, 1.16, 23.306], [6.069, 6.407, 21.297], [3.347, 6.408, 21.492], [2.232, 4.66, 21.784], [6.826, 6.516, 18.957], [9.416, 1.561, 15.6], [1.064, 2.867, 19.166], [10.065, 6.405, 22.879], [6.109, 4.662, 23.256], [6.431, 2.22, 17.862], [2.053, 4.591, 19.662], [0.859, 8.161, 23.246], [4.269, 2.985, 18.939], [9.864, 7.095, 18.402], [2.232, 8.16, 21.776], [2.002, 6.455, 17.408], [8.917, 4.66, 23.308], [5.264, 5.828, 17.938], [0.858, 4.655, 23.254], [8.26, 10.221, 17.254], [2.334, 9.781, 16.761], [10.066, 3.522, 15.965], [2.206, 9.849, 18.783], [7.584, 8.328, 19.593], [7.481, 8.154, 21.778], [10.074, 4.212, 18.961], [3.344, 2.911, 21.496], [9.862, 5.644, 16.141], [4.344, 10.455, 18.376], [3.804, 4.494, 15.958], [0.82, 2.902, 21.298], [5.306, 1.421, 19.314], [8.599, 6.405, 21.486], [7.41, 4.729, 19.591], [6.066, 2.917, 21.297], [7.482, 1.159, 21.778], [3.344, 9.91, 21.485], [1.092, 6.305, 19.078], [6.108, 1.161, 23.245], [4.237, 10.374, 16.201], [8.861, 10.106, 19.078], [8.918, 8.152, 23.306], [4.986, 8.486, 16.324], [8.594, 2.911, 21.491], [3.668, 8.163, 23.303], [10.736, 9.84, 18.305], [4.815, 2.911, 22.882], [2.13, 8.052, 19.638], [2.229, 1.159, 21.778], [9.541, 8.206, 15.823], [3.668, 1.158, 23.304], [1.269, 4.245, 14.947], [0.817, 9.91, 21.292], [6.109, 8.16, 23.249], [8.407, 3.008, 18.991], [2.564, 2.913, 15.628], [3.668, 4.662, 23.313], [4.817, 6.41, 22.882], [5.115, 3.839, 17.349], [6.068, 9.905, 21.29], [9.83, 1.582, 19.181], [7.14, 2.141, 13.849], [7.428, 1.086, 19.715], [0.824, 6.404, 21.299], [1.178, 2.638, 17.111], [0.858, 1.154, 23.252], [8.591, 9.906, 21.496], [8.004, 7.233, 11.158], [3.984, 4.193, 11.395], [6.802, 5.01, 12.713], [4.463, 6.147, 13.741], [6.238, 0.247, 15.467], [5.336, 3.853, 13.776], [6.258, 0.152, 12.975], [6.184, 7.055, 12.27], [6.295, 3.66, 15.708], [3.933, 10.494, 14.047], [9.341, 3.967, 14.209], [7.119, 8.736, 15.79], [2.164, 7.276, 14.351], [8.334, 3.493, 12.442], [2.168, 1.159, 19.649], [10.706, 5.857, 14.044], [6.58, 8.536, 13.708], [4.132, 1.915, 16.429], [3.644, 6.728, 16.18], [10.59, 10.259, 16.136]]}, "notes_on_the_results": {"known_limit": "Where our DFT code holds a lanthanide's 4f shell in the core, it uses pslibrary's PAW files with an added f projector. That projector was set by agreement with VASP, so a repeat in VASP isn't wholly independent. "}, "run_times": ["melt and quench of 2 cells with the learned potential PET-MAD, 64 runs (164 atoms): 2,912 to 4,964 s each on 4 vCPUs (AMD EPYC, Intel Xeon).", "r²SCAN relaxation in our DFT code, 128 runs (164 atoms): 131 to 1,145 s each on 16 vCPUs (AMD EPYC, Intel Xeon).", "HSE06 single point in our DFT code, 4 runs (164 atoms): 548 to 1,209 s each on 16 vCPUs (AMD EPYC, Intel Xeon)."]}